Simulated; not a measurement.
{"formula": "LaRu2", "space_group": "Fd-3m", "property": "surface energy and work function", "of": {"face": "(1 0 0)", "termination": "half a plane of La, with 2 Ru at 0.96 Å beneath it as cut"}, "method": {"name": "r²SCAN on a slab", "program": "dft"}, "notes": ["Those differ slightly, which adds to the error of any difference between the runs, and can by itself fail a check.", "The cut leaves half of one plane on each side, and a face that ends in a whole plane can have very different values.", "The slab is bare and stoichiometric. A learned potential (PET-OMat) chose its cut and starting positions, from which r²SCAN relaxed it.", "The remaining notes are on the crystal's structure and ground state.", "A real form can lie above another if it is made at high pressure or temperature. DFT can also misrank two forms, as r²SCAN puts rutile above anatase, and hcp Co above bcc."], "caution": "Some of these results are doubtful; see the notes after them.", "values": {"surface_energy_J_per_m2": null, "work_function_eV": null}, "structure": {"origin_choice": 2, "cell": {"a": 7.69}, "sites": [["La", "8a", 0.125, 0.125, 0.125], ["Ru", "16d", 0.5, 0.5, 0.5]], "relaxed_in": "r²SCAN", "starting_structure": "a measured one from the Crystallography Open Database", "slab": {"atoms": 72, "thickness_A": 11.5, "surface_cell": {"a": 11.0, "b": 10.75, "gamma": 90.0}}}, "ground_state": {"method": "r²SCAN", "program": "dft", "energy_above_hull_meV_per_atom": 62, "magnetic_order": "antiferromagnetic", "kind_of_order_is_decided_in_this_method": false}, "notes_on_the_results": {"notes": ["The slab, or the cell that it's set against, may not have kept the crystal's state of spins and orbitals. So its figures are unreliable, and none is given as a value.", "The cut breaks 33.8 La–Ru (3.15 to 3.23 Å), 13.5 Ru–Ru (2.69 to 2.75 Å) and 6.8 La–La (3.30 to 3.41 Å) bonds per nm², for the two new faces together.", "The remaining notes are on the crystal's structure and ground state.", "Another structure of this formula, one built by analogy with a form of LaOs₂, in space group P6_3/mmc, lies 25 meV per atom below the crystal.", "The magnetic order is undecided, since the lowest states are too close to rank with confidence. DFT often gives a metal weak moments that the real one lacks, so this one's may not be real.", "In its magnetic order, a distortion strains the crystal by up to 2.2%, which is averaged out in the structure that is given.", "The ground state leaves out spin–orbit coupling, which is strong on Ru, and can change or remove the moments, and with them the order and any gap."], "on_the_method": {"known_error": "None applies, since it gives no value."}}, "run_times": {"this_property": ["The learned potential PET-OMat, first guess at the structure, which DFT may not use (12 atoms): 11 s on 4 vCPUs (AMD EPYC).", "The learned potential PET-OMat, screening and relaxations of candidate slabs, 3 runs (at most 96 atoms): from 70 s (1 face) to 3.9 min (7 faces) on 16 vCPUs, summing to 6.6 min.", "r²SCAN relaxation in a fixed cell (24 atoms, 49 k-points, spin-polarised, cell with vacuum, 6 steps): 2.4 min on 16 vCPUs (AMD EPYC).", "r²SCAN relaxation in a fixed cell (72 atoms, 16 k-points, spin-polarised, cell with vacuum, 9 steps): 15 min on 32 vCPUs (AMD EPYC).", "r²SCAN single point, 2 runs (spin-polarised, cell with vacuum): 5.4 min (24 atoms, 121 k-points) and 25 min (36 atoms, 55 k-points) on 16 vCPUs (AMD EPYC).", "r²SCAN single point, 3 runs (spin-polarised): from 80 s (12 atoms, 968 k-points) to 5.0 min (24 atoms, 510 k-points) on 16 vCPUs (AMD EPYC), summing to 8.8 min.", "r²SCAN relaxation in a fixed cell, 2 runs (48 atoms, spin-polarised, cell with vacuum): 9.8 min (16 k-points, 8 steps) and 12 min (28 k-points, 9 steps) on 16 vCPUs (AMD EPYC).", "r²SCAN single point, 5 runs (spin-polarised): from 2.9 min (12 atoms, 900 k-points) to 9.3 min (48 atoms, 36 k-points, cell with vacuum) on 16 vCPUs (AMD EPYC), summing to 31 min.", "r²SCAN single point (72 atoms, 30 k-points, spin-polarised, cell with vacuum): 8.2 min on 32 vCPUs (AMD EPYC).", "r²SCAN relaxation in a fixed cell, 3 runs (36 atoms, 28 k-points, spin-polarised, cell with vacuum): from 53 min (10 steps) to 3.5 h (11 steps) on 16 vCPUs (AMD EPYC), summing to 7.2 h.", "Together these used 156 vCPU-hours.", "These runs were for 6 cuts of its faces together."]}}